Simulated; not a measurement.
{"formula": "ZnNi2O4", "space_group": "I4_1/a", "property": "orbital make-up of the electronic states", "method": {"name": "r²SCAN+U (U = 2.4 eV on Ni), with Löwdin's projections of the states", "program": "our DFT code", "known_error": "In our tests on eleven compounds of Cr to Ni, VASP's U, which acts on other orbitals than our DFT code's, gave the d states 1 to 9 points more of the valence edge, in one made the lowest empty state another band's, and moved the d states' centre up by up to 0.4 eV and the anion's p down by up to 0.6 in the five where those were compared, while another choice of orbitals often changes a share by 10 to 60% of itself."}, "notes": ["Our DFT code projects the states on free atoms' orbitals, made orthogonal by Löwdin's method, and our own script averages over energy, so counts and shares are approximate.", "A shell's centre is the mean energy of the middle 80% of its filled states, over all its element's atoms, and its marks are the means around their 10% and 90% points. Its count includes its share of the bonds, so a formally empty shell has one too.", "What a shell has below the lowest energy that is counted, as in the 2s bands of N, O and F, is left out, so its count can be short.", "In our tests against measurement (in arXiv:1505.05245 and arXiv:2007.11150), r²SCAN put the d states of Zn and Cd 1.6 to 3.2 eV too high.", "Energies are from the valence-band top, and states are counted down to −12 eV, or −17 for Zn 3d. A shell may have gaps between its marks, so its centre is a mean and needn't be a level. Weight in a distant band can pull a mark far out, and the centre too.", "The U lowers the filled states of the shell that it acts on and raises the empty ones, so these figures depend on its size.", "The shares of the highest filled and the lowest empty state are means over any states that are degenerate with them. Those within 0.3 eV can differ, since a flatter band nearby can outweigh that state.", "The rest of the states lies in shells that aren't named, such as most elements' outer s, or in no orbital, as between the atoms. Most metals' empty p shells aren't projected on, so their neighbours' counts and shares take in part of that weight.", "The remaining notes are on the crystal's structure and ground state.", "In our tests on oxides, the gap in r²SCAN with a U missed measured ones by 0.5 eV on average, and was about as often too wide as too narrow.", "r²SCAN+U can choose the wrong magnetic order, or give one to a crystal that really has none."], "caution": "The crystal's structure or ground state is in some doubt; see the notes after the results.", "structure": {"origin_choice": 2, "cell": {"a": 5.861, "c": 8.013}, "sites": [["Zn", "4a", 0, 0.25, 0.125], ["Ni", "8d", 0, 0, 0.5], ["O", "16f", 0.0225, 0.0224, 0.7356]], "relaxed_in": "r²SCAN+U (U = 2.4 eV on Ni)", "starting_structure": "a calculated one from the Materials Project"}, "values": {"filled_shells": {"Zn 3d": {"electrons_per_atom": 9.9, "centre_eV": -5.37, "lower_mark_eV": -6.6, "upper_mark_eV": -3.3}, "Ni 3d": {"electrons_per_atom": 8.0, "centre_eV": -3.77, "lower_mark_eV": -6.3, "upper_mark_eV": -1.8}, "O 2p": {"electrons_per_atom": 5.1, "centre_eV": -3.96, "lower_mark_eV": -6.8, "upper_mark_eV": -1.3}}, "shares_within_0.3_eV_of_the_valence_band_top_percent": {"O 2p": 69, "Ni 3d": 27, "Zn 3d": 2, "the rest": 2}, "shares_within_0.3_eV_of_the_conduction_band_bottom_percent": {"O 2p": 52, "Ni 3d": 41, "Zn 3d": 1, "the rest": 6}, "shares_of_the_highest_filled_state_percent": {"O 2p": 68, "Ni 3d": 26, "Zn 3d": 3, "the rest": 2}, "shares_of_the_lowest_empty_state_percent": {"O 2p": 48, "Ni 3d": 42, "Zn 3d": 1, "the rest": 9}, "other_spins_edge_below_the_valence_band_top_eV": 1.07, "other_spins_edge_above_the_conduction_band_bottom_eV": 1.53, "top_and_bottom_have_opposite_spins": false}, "ground_state": {"method": "r²SCAN+U", "program": "our DFT code", "energy_above_hull_meV_per_atom": 0, "magnetic_order": "ferromagnetic"}, "notes_on_the_results": {"notes": ["The remaining notes are on the crystal's structure and ground state.", "The crystal's relaxation began in space group P-1 with 14 atoms in the primitive cell, and ended within 0.03 Å of the higher symmetry of space group I4_1/a.", "The electrons with a U may settle in several states, and this is the lowest that a search found in this cell."]}, "run_times": {"this_property": ["Our DFT code, r²SCAN+U single point with density of states (14 atoms, 252 k-points, 2,016-point k-mesh for the density of states, spin-polarised): 2.4 min on 16 vCPUs (AMD EPYC)."]}}